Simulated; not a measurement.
{"formula": "Ba2SeS", "space_group": "R-3m", "property": "Seebeck coefficient against doping and temperature", "of": {"carriers": "electrons"}, "method": {"name": "Boltzmann equation at a constant relaxation time, on r²SCAN's bands with spin–orbit coupling and without rVV10", "program": "The DFT code and BoltzTraP2 26.3.1", "known_error": "In our only tests with gaps over 1 eV in r²SCAN, on three oxides and TiCoSb, whose gaps reach 2.2 eV, it fell short of all 14 measured coefficients, typically by a third."}, "notes": ["BoltzTraP2 interpolated the bands from 219 k-points that symmetry leaves distinct, and misses further points near the edges by about 1 meV.", "Each mass is that of one parabolic band with as many electrons and the same conductivity or Seebeck coefficient.", "The values without an axis are for grains of all orientations side by side.", "While one sign of carrier conducts, the coefficient depends on how the relaxation time changes with energy, and not on its length. The second set of values has scattering in proportion to the density of states, which in doped crystals missed measurements by more, nearly always falling short, and sometimes had the wrong sign.", "The highest power factor is sought among the dopings of 10¹⁷ to 10²¹ per cm³ that give the coefficient the carriers' own sign, and leave the Fermi level within 0.5 eV of the gap.", "Doping only moves the Fermi level in the static crystal's bands, which is crude at 10²¹ per cm³. Phonon drag and polarons are left out, and whether the crystal can be so doped or so heated isn't calculated.", "The remaining notes are on the crystal's structure and ground state.", "The gap in r²SCAN+rVV10 is typically 20 to 30% too narrow, by our tests."], "structure": {"cell": {"a": 4.595, "c": 22.526}, "sites": [["Ba", "6c", 0, 0, 0.2473], ["Se", "3a", 0, 0, 0], ["S", "3b", 0, 0, 0.5]], "relaxed_in": "r²SCAN+rVV10", "starting_structure": "a calculated one from the Alexandria database"}, "values": {"net_doping_per_cm3": [1e+18, 1e+19, 1e+20, 1e+21], "seebeck_coefficient_microvolt_per_K": {"300 K": [-500, -305, -128, -32], "600 K": [-591, -393, -204, -65], "900 K": [-644, -446, -253, -94]}, "seebeck_coefficient_with_scattering_by_density_of_states_microvolt_per_K": {"300 K": [-451, -258, -95, -19], "600 K": [-543, -346, -162, -41], "900 K": [-596, -398, -208, -63]}, "seebeck_coefficient_by_axis_microvolt_per_K": {"a": {"300 K": [-500, -305, -128, -33], "600 K": [-591, -393, -204, -65], "900 K": [-644, -446, -253, -93]}, "c": {"300 K": [-501, -305, -128, -32], "600 K": [-591, -393, -203, -65], "900 K": [-644, -446, -253, -94]}}, "conductivity_over_relaxation_time_1e18_per_ohm_m_s": {"300 K": [0.065, 0.64, 6.4, 59], "600 K": [0.063, 0.63, 6.3, 59], "900 K": [0.062, 0.62, 6.2, 59]}, "conductivity_over_relaxation_time_by_axis_1e18_per_ohm_m_s": {"a": {"300 K": [0.065, 0.65, 6.4, 59], "600 K": [0.063, 0.63, 6.3, 59], "900 K": [0.062, 0.62, 6.2, 59]}, "c": {"300 K": [0.064, 0.64, 6.3, 59], "600 K": [0.063, 0.63, 6.2, 58], "900 K": [0.062, 0.62, 6.1, 58]}}, "fermi_level_above_the_conduction_band_bottom_eV": {"300 K": [-0.09, -0.02, 0.06, 0.33], "600 K": [-0.23, -0.1, 0.03, 0.32], "900 K": [-0.39, -0.21, -0.01, 0.31]}, "conductivity_mass_in_electron_masses": {"300 K": [0.44, 0.44, 0.44, 0.48], "600 K": [0.45, 0.45, 0.45, 0.48], "900 K": [0.45, 0.45, 0.46, 0.48]}, "seebeck_mass_in_electron_masses": {"300 K": [1.1, 1.1, 1.1, 1.1], "600 K": [1.1, 1.1, 1.1, 1.1], "900 K": [1.1, 1.1, 1.1, 1.1]}, "highest_power_factor_over_relaxation_time_1e10_W_per_m_K2_s": {"300 K": 11, "600 K": 29, "900 K": 54}, "doping_at_that_power_factor_per_cm3": {"300 K": 9e+19, "600 K": 3e+20, "900 K": 5e+20}, "seebeck_coefficient_at_that_power_factor_microvolt_per_K": {"300 K": -134, "600 K": -135, "900 K": -131}, "gap_of_these_bands_eV": 2.31}, "ground_state": {"method": "r²SCAN+rVV10", "program": "dft", "energy_above_hull_meV_per_atom": 4, "magnetic_order": "none"}, "notes_on_the_results": {"notes": ["The bands have a gap of 2.31 eV, against a gap of 2.41 eV without spin–orbit coupling.", "Within 0.3 eV of their bottom, the conduction bands have minima at the zone-boundary point k = (0, 0.5, 1) (3 valleys). Here k is in the reciprocal axes of the conventional cell. Valleys with a barrier of under 15 meV between them count as one."]}, "run_times": {"this_property": ["r²SCAN single point, 2 runs (4 atoms): 4 s (64 k-points) and 5 s (256 k-points) on 4 vCPUs (AMD EPYC).", "r²SCAN single point with band energies, 2 runs (4 atoms, 64 k-points): 5 s (bands at 9 k-points) and 6 s (bands at 48 k-points) on 4 vCPUs (AMD EPYC).", "r²SCAN+SOC single point with band energies (4 atoms, 64 k-points, bands at 35 k-points): 12 s on 4 vCPUs (AMD EPYC).", "r²SCAN+SOC single point with band energies, 2 runs (4 atoms, 64 k-points, bands at 108 k-points): 9 to 10 s each on 16 vCPUs (AMD EPYC).", "BoltzTraP2, band interpolation and Boltzmann transport (4 atoms, 6 bands, 219 irreducible k-points): 6 s on 4 vCPUs (AMD EPYC).", "BoltzTraP2, band interpolation and search for valleys (4 atoms, 6 bands, 219 irreducible k-points): 4 s on 4 vCPUs (AMD EPYC).", "Together these used 7.9 vCPU-minutes."]}}